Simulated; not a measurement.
{"molecule": "Ir(MeCp)(CO)", "what": "How carbonyl(methylcyclopentadienyl)iridium ionises, takes up an electron and breaks into ions, in the gas", "formula": "C7H7IrO", "ligands": {"MeCp": "methylcyclopentadienyl", "CO": "carbonyl"}, "about": "Each species is calculated as one molecule in vacuum, in its lowest form found. Molecules are chosen to fill series, and some have never been made.", "series": ["The ions of M(MeCp)(CO), in the gas", "The ions of Ir(CO)X, in the gas", "The ions of Ir(MeCp)L (L neutral), in the gas", "The ions of Ir(MeCp)(CO)ₙ, in the gas", "Ions by the loss of MeCp from M(MeCp)(CO), in the gas", "Ions by the loss of X from Ir(CO)X, in the gas", "Ions by the loss of MeCp from Ir(MeCp)L (L neutral), in the gas", "Ions by the loss of MeCp from Ir(MeCp)(CO)ₙ, in the gas", "Ions by the loss of CO from M(MeCp)(CO), in the gas", "Ions by the loss of CO from Ir(CO)X, in the gas", "Ions by the loss of L from Ir(MeCp)L (L neutral), in the gas"], "method": {"program": "PySCF 2.15.1, with density fitting. Our own code converges most of its orbitals, by direct minimisation, moves the atoms, and does some of its sums in a faster order.", "structures": "Relaxed in ωB97X-D3(BJ) and def2-TZVP (def2-SVP on C and H past 12 atoms), with core potentials beyond Kr, and with diffuse s and p functions for an anion. Differences of its forces gave the harmonic vibrations. Hirshfeld's charges and spins rest on spherical, spin-restricted Hartree–Fock atoms in their ground configurations, with fractional fillings.", "search": "A neutral's shapes, conformers and spins were searched with the learned potential OrbMol-v2, and then with DFT. Each ion was relaxed in its likely spins, first in def2-SVP, from the neutral's structure, from forms that the potential proposed and, with up to 8 atoms, from stretched and bent ones. It's the lowest form that any start reached, even if its bonds changed. Other isomers weren't searched for, and may lie lower.", "energies": "Differences of single points on those structures, with all electrons and scalar relativity (X2C), in x2c-TZVPPall with diffuse s, p and d functions (on H, x2c-TZVPall with a diffuse s). Each electronic state is the lowest found in ωB97X-D3(BJ), and the other methods start from it. Open shells are unrestricted, and so is a singlet where that was found to lower it. The main method is ωB97M-V, whose VV10 term is added after convergence, and B2GP-PLYP is a double hybrid. Each species has the spin that is lowest in ωB97M-V, unless all three other functionals put another lower. PBE0, and r²SCAN more so, tend to spread a hole or an extra electron too widely, which makes such ions too stable. An anion counts only if it holds its electron, in ωB97M-V and at its own structure, since the energy of one that doesn't depends on the basis.", "shared_terms": "Every method's value includes the same spin–orbit shift, from two-component X2C with Boettger's screening, in a split-valence basis, with 30% exact and 70% non-collinear Slater exchange, whose spin part is scaled where a transition metal's spin would otherwise change. In tests that scaling itself lowered a state by up to 0.14 eV (2% of an ionisation energy), and which states had it isn't recorded. The shift can also miss much of a degenerate level's lowering, which matters most in small radicals of heavy metals. Adiabatic values and thresholds are for 0 K, with the same unscaled zero-point energies. Vertical ones have none. An affinity is positive where the anion lies below the neutral.", "neutrals_whose_search_was_refined_in_PBE0-D3(BJ)_in_dft": ["Ir(MeCp)(CO)", "MeCp", "Ir(MeCp)", "CO"]}, "checks_against_measurements": ["On 24 measured vertical ionisation energies of transition metals' compounds (d⁰ and d¹⁰ halides and oxides, metallocenes and two carbonyls), ωB97M-V is off by a mean of 0.22 eV (2.3%), which passes the limit of 5% that was set beforehand, as do its trends. It had no case like this one, so this counts as unchecked.", "On 23 measured adiabatic ionisation energies of transition metals' compounds (small oxides, carbonyls, Cp compounds and three monofluorides), ωB97M-V is off by a mean of 0.22 eV (2.9%), which passes the limit of 5% that was set beforehand, as do its trends. It had no case like this one, so this counts as unchecked.", "On 36 measured adiabatic electron affinities of transition metals' compounds (mostly oxides and carbonyls, with only two halides), ωB97M-V is off by a mean of 0.20 eV (9.8%), which passes the limit of 12% that was set beforehand, as do its trends. It had no case like this one, so this counts as unchecked.", "On 14 measured vertical detachment energies (two thirds of them of metal halides' closed-shell anions), ωB97M-V is off by a mean of 0.13 eV (2.7%), but that is too few to judge. It gave no value for 1 more. Its mean signed error is -2.0%, and its largest is 0.22 eV. Its differences between related molecules are 17% off, and 5 of the 5 that are clearly not zero have the right sign. The other methods' mean errors are PBE0-D3(BJ) 11.1% on 14, r²SCAN-D4 15.0% on 14, B2GP-PLYP-D3(BJ) 5.4% on 14, CCSD(T) 1.2% on 14.", "On 16 measured thresholds of dissociative ionisation (of halomethanes, three hydrides and three carbonyls), ωB97M-V is off by a mean of 0.25 eV (2.1%), which passes the limit of 3% that was set beforehand, as do its trends. It had no case like this one, so this counts as unchecked.", "Vertical affinities and the other thresholds have no check of their own."], "check_of_the_search": "120 of these molecules, of up to 25 atoms, were drawn at random and calculated again from other starts, with twice the search. Of 63 main-group ones, 59 kept their ionisation energies and adiabatic affinity within 0.05 eV (about 0.5% of an ionisation energy), and in 1 a value changed by over 0.2 eV or only one search found the ion. Of 57 with a transition metal, 54 kept their ionisation energies and adiabatic affinity within 0.05 eV (about 0.5% of an ionisation energy), and in none a value changed by over 0.2 eV or only one search found the ion.", "check_in_a_second_code": "Psi4 1.11 repeated ωB97M-V's single points for 56 small molecules drawn at random, from its own first guess and with no search for the electronic state. Of 99 adiabatic ionisation energies and affinities, 88 agree within 0.02 eV (about 0.2% of an ionisation energy, or 1% of an affinity), and 9 differ by over 0.1 eV. In 8 of those Psi4's total energies are the higher, as they would be if it stopped in a higher state. The median difference is 0.3 meV. ", "doubts": ["Some of these results are doubtful; see the notes after them."], "ionisation": {"vertical_ionisation_energy": {"eV": {"ωB97M-V": 6.96, "PBE0-D3(BJ)": 6.99, "r²SCAN-D4": 7.08, "B2GP-PLYP-D3(BJ)": 6.93}, "agreement": "They agree on its sign, and span 0.15 eV (2% of ωB97M-V's).", "of_which_eV": {"spin–orbit": -0.06}}, "adiabatic_ionisation_energy": {"eV": {"ωB97M-V": 6.69, "PBE0-D3(BJ)": 6.74, "r²SCAN-D4": 6.87, "B2GP-PLYP-D3(BJ)": 6.69}, "agreement": "They agree on its sign, and span 0.18 eV (3% of ωB97M-V's).", "of_which_eV": {"zero-point": 0.02, "spin–orbit": 0.0}}, "the_ion's_relaxation_from_the_neutral's_structure_in_ωB97M-V_eV": -0.34, "the_orbital_that_is_emptied_in_ωB97M-V": {"percent_on": {"C 2p": 34, "Ir 5d": 32, "Ir 6s": 26, "beyond the free atoms' filled and partly filled shells": 4}, "rms_radius_Å": 1.9, "without_that_electron_it_is_a": "doublet"}}, "attachment": {"vertical_electron_affinity": {"eV": {"ωB97M-V": 1.2, "PBE0-D3(BJ)": 1.19, "r²SCAN-D4": 1.19, "B2GP-PLYP-D3(BJ)": 1.44}, "agreement": "They agree on its sign, and span 0.25 eV (21% of ωB97M-V's).", "of_which_eV": {"spin–orbit": 0.0}}, "adiabatic_electron_affinity": {"eV": {"ωB97M-V": 1.48, "PBE0-D3(BJ)": 1.51, "r²SCAN-D4": 1.55, "B2GP-PLYP-D3(BJ)": 1.76}, "agreement": "They agree on its sign, and span 0.28 eV (19% of ωB97M-V's).", "of_which_eV": {"zero-point": 0.06, "spin–orbit": -0.03}}, "anion's_vertical_detachment_energy": {"eV": {"ωB97M-V": 1.71, "PBE0-D3(BJ)": 1.69, "r²SCAN-D4": 1.68, "B2GP-PLYP-D3(BJ)": 1.94}, "agreement": "They agree on its sign, and span 0.26 eV (15% of ωB97M-V's).", "of_which_eV": {"spin–orbit": -0.05}}, "the_ion's_relaxation_from_the_neutral's_structure_in_ωB97M-V_eV": -0.25, "the_extra_electron's_orbital_in_the_relaxed_anion_in_ωB97M-V": {"percent_on": {"Ir 5d": 52, "C 2p": 38, "O 2p": 7}, "rms_radius_Å": 1.9, "without_that_electron_it_is_a": "triplet"}}, "breaking": {"a_threshold_is": "The least energy that an electron has to bring, for two parts at rest in their lowest forms. An ion can appear later than that, since no barrier or rate of breaking is calculated, and attachment happens only at the molecule's resonances, which aren't calculated either. A negative threshold means that the step gives out energy. To break a bond into neutrals or an ion pair, an electron usually has to excite the molecule first, which can take several eV more than the energy given. Only the breaks that are listed were calculated, and another, such as one within a ligand or the loss of H2 or HX, may need less.", "breaks": [{"parts": [{"species": "Ir(CO)", "name": "carbonyliridium", "spins": {"Ir(CO)": "doublet", "Ir(CO)⁺": "triplet", "Ir(CO)⁻": "singlet"}, "in_ωB97M-V_eV": {"adiabatic ionisation energy": 8.41, "adiabatic electron affinity": 0.89}}, {"species": "MeCp", "name": "methylcyclopentadienyl radical", "spins": {"MeCp": "doublet", "MeCp⁺": "triplet", "MeCp⁻": "singlet"}, "in_ωB97M-V_eV": {"adiabatic ionisation energy": 8.0, "adiabatic electron affinity": 1.6}}], "thresholds": [{"bond dissociation energy at 0 K": "Ir(MeCp)(CO) → Ir(CO) + MeCp", "eV": {"ωB97M-V": 3.16, "PBE0-D3(BJ)": 3.2, "r²SCAN-D4": 3.21, "B2GP-PLYP-D3(BJ)": 3.27}, "agreement": "They agree on its sign, and span 0.11 eV (3% of ωB97M-V's).", "of_which_eV": {"zero-point": -0.13, "spin–orbit": -0.16}}, {"dissociative ionisation": "e⁻ + Ir(MeCp)(CO) → Ir(CO)⁺ + MeCp + 2 e⁻", "eV": {"ωB97M-V": 11.57, "PBE0-D3(BJ)": 11.77, "r²SCAN-D4": 11.94, "B2GP-PLYP-D3(BJ)": 12.03}, "agreement": "They agree on its sign, and span 0.46 eV (4% of ωB97M-V's).", "of_which_eV": {"zero-point": -0.13, "spin–orbit": -0.19}, "dissociation_energy_of_Ir(MeCp)(CO)⁺_into_these_in_ωB97M-V_eV": 4.88}, {"dissociative ionisation": "e⁻ + Ir(MeCp)(CO) → Ir(CO) + MeCp⁺ + 2 e⁻", "eV": {"ωB97M-V": 11.16, "PBE0-D3(BJ)": 11.1, "r²SCAN-D4": 11.05, "B2GP-PLYP-D3(BJ)": 11.15}, "agreement": "They agree on its sign, and span 0.11 eV (1% of ωB97M-V's).", "of_which_eV": {"zero-point": -0.1, "spin–orbit": -0.16}, "dissociation_energy_of_Ir(MeCp)(CO)⁺_into_these_in_ωB97M-V_eV": 4.47}, {"dissociative attachment": "e⁻ + Ir(MeCp)(CO) → Ir(CO)⁻ + MeCp", "eV": {"ωB97M-V": 2.27, "PBE0-D3(BJ)": 2.01, "r²SCAN-D4": 1.93, "B2GP-PLYP-D3(BJ)": 1.79}, "agreement": "They agree on its sign, and span 0.48 eV (21% of ωB97M-V's).", "of_which_eV": {"zero-point": -0.13, "spin–orbit": 0.2}, "dissociation_energy_of_Ir(MeCp)(CO)⁻_into_these_in_ωB97M-V_eV": 3.75}, {"dissociative attachment": "e⁻ + Ir(MeCp)(CO) → Ir(CO) + MeCp⁻", "eV": {"ωB97M-V": 1.56, "PBE0-D3(BJ)": 1.65, "r²SCAN-D4": 1.71, "B2GP-PLYP-D3(BJ)": 1.62}, "agreement": "They agree on its sign, and span 0.15 eV (10% of ωB97M-V's).", "of_which_eV": {"zero-point": -0.15, "spin–orbit": -0.16}, "dissociation_energy_of_Ir(MeCp)(CO)⁻_into_these_in_ωB97M-V_eV": 3.04}, {"ion pair": "e⁻ + Ir(MeCp)(CO) → Ir(CO)⁺ + MeCp⁻ + e⁻", "eV": {"ωB97M-V": 9.97, "PBE0-D3(BJ)": 10.22, "r²SCAN-D4": 10.44, "B2GP-PLYP-D3(BJ)": 10.38}, "agreement": "They agree on its sign, and span 0.47 eV (5% of ωB97M-V's).", "of_which_eV": {"zero-point": -0.15, "spin–orbit": -0.19}}]}, {"parts": [{"species": "Ir(MeCp)", "name": "(methylcyclopentadienyl)iridium", "spins": {"Ir(MeCp)": "triplet", "Ir(MeCp)⁺": "doublet", "Ir(MeCp)⁻": "quartet"}, "in_ωB97M-V_eV": {"adiabatic ionisation energy": 6.18, "adiabatic electron affinity": 1.07}}, {"species": "CO", "name": "carbon monoxide", "spins": {"CO": "singlet", "CO⁺": "doublet"}, "in_ωB97M-V_eV": {"adiabatic ionisation energy": 14.21}, "notes": ["No form of CO⁻ was found that holds its electron and lies less than 1 eV above CO, in ωB97X-D3(BJ) and without zero-point energy."]}], "thresholds": [{"bond dissociation energy at 0 K": "Ir(MeCp)(CO) → Ir(MeCp) + CO", "eV": {"ωB97M-V": 2.82, "PBE0-D3(BJ)": 3.18, "r²SCAN-D4": 3.35, "B2GP-PLYP-D3(BJ)": 3.15}, "agreement": "They agree on its sign, and span 0.53 eV (19% of ωB97M-V's).", "of_which_eV": {"zero-point": -0.12, "spin–orbit": -0.07}}, {"dissociative ionisation": "e⁻ + Ir(MeCp)(CO) → Ir(MeCp)⁺ + CO + 2 e⁻", "eV": {"ωB97M-V": 9.0, "PBE0-D3(BJ)": 9.39, "r²SCAN-D4": 9.73, "B2GP-PLYP-D3(BJ)": 9.28}, "agreement": "They agree on its sign, and span 0.73 eV (8% of ωB97M-V's).", "of_which_eV": {"zero-point": -0.11, "spin–orbit": -0.04}, "dissociation_energy_of_Ir(MeCp)(CO)⁺_into_these_in_ωB97M-V_eV": 2.31}, {"dissociative ionisation": "e⁻ + Ir(MeCp)(CO) → Ir(MeCp) + CO⁺ + 2 e⁻", "eV": {"ωB97M-V": 17.03, "PBE0-D3(BJ)": 17.15, "r²SCAN-D4": 17.19, "B2GP-PLYP-D3(BJ)": 17.18}, "agreement": "They agree on its sign, and span 0.16 eV (1% of ωB97M-V's).", "of_which_eV": {"zero-point": -0.12, "spin–orbit": -0.07}, "dissociation_energy_of_Ir(MeCp)(CO)⁺_into_these_in_ωB97M-V_eV": 10.34}, {"dissociative attachment": "e⁻ + Ir(MeCp)(CO) → Ir(MeCp)⁻ + CO", "eV": {"ωB97M-V": 1.75, "PBE0-D3(BJ)": 2.1, "r²SCAN-D4": 2.18, "B2GP-PLYP-D3(BJ)": 2.04}, "agreement": "They agree on its sign, and span 0.43 eV (25% of ωB97M-V's).", "of_which_eV": {"zero-point": -0.15, "spin–orbit": 0.01}, "dissociation_energy_of_Ir(MeCp)(CO)⁻_into_these_in_ωB97M-V_eV": 3.23}, {"ion pair": "e⁻ + Ir(MeCp)(CO) → Ir(MeCp)⁻ + CO⁺ + e⁻", "eV": {"ωB97M-V": 15.96, "PBE0-D3(BJ)": 16.07, "r²SCAN-D4": 16.02, "B2GP-PLYP-D3(BJ)": 16.07}, "agreement": "They agree on its sign, and span 0.11 eV (1% of ωB97M-V's).", "of_which_eV": {"zero-point": -0.15, "spin–orbit": 0.01}}]}], "notes": ["In ωB97M-V the lowest dissociative ionisation here is e⁻ + Ir(MeCp)(CO) → Ir(MeCp)⁺ + CO + 2 e⁻, at 9.00 eV. It's the lowest in the other methods too.", "In ωB97M-V the lowest dissociative attachment here is e⁻ + Ir(MeCp)(CO) → Ir(CO) + MeCp⁻, at 1.56 eV. It's the lowest in the other methods too."]}, "structures": [{"species": "Ir(MeCp)(CO)", "spin": "triplet", "⟨S²⟩_in_ωB97M-V": 2.01, "spins_relaxed": ["singlet", "triplet"], "electronic_energies_of_other_low_spins_over_this_one_eV": {"singlet": {"ωB97M-V": 0.07, "PBE0-D3(BJ)": 0.06, "r²SCAN-D4": 0.08, "B2GP-PLYP-D3(BJ)": 0.0, "note": "This is a mixture of spins (⟨S²⟩ is 0.49 in ωB97M-V), so the pure singlet's gap may differ much."}}, "in_ωB97X-D3(BJ)": {"parts": [{"part": "Ir", "count": 1, "Hirshfeld_charge_e": 0.02, "Hirshfeld_spin": 1.4}, {"part": "MeCp", "count": 1, "distances_Å": {"Ir–C": [2.231, 2.251, 2.26, 2.265, 2.267]}, "Hirshfeld_charge_e": 0.06, "Hirshfeld_spin": 0.39}, {"part": "CO", "count": 1, "distances_Å": {"Ir–C": 1.864}, "Hirshfeld_charge_e": -0.08, "Hirshfeld_spin": 0.2}], "angles_degrees": {"C–Ir–MeCp": [140]}, "zero_point_energy_eV": 3.283, "atoms_Å": "Ir 0.000 0.000 0.000; C -0.083 -2.222 -0.432; C -1.380 -1.790 -0.010; C -2.652 -1.897 -0.798; C -1.248 -1.287 1.329; C 0.122 -1.432 1.732; C 0.842 -2.005 0.642; H 0.153 -2.654 -1.404; H -3.139 -2.868 -0.606; H -3.357 -1.101 -0.519; H -2.453 -1.821 -1.877; H -2.062 -0.910 1.947; H 0.540 -1.157 2.700; H 1.906 -2.236 0.629; C 1.185 0.893 -1.129; O 1.952 1.371 -1.841"}}, {"species": "Ir(MeCp)(CO)⁺", "spin": "doublet", "⟨S²⟩_in_ωB97M-V": 0.76, "spins_relaxed": ["doublet", "quartet"], "starts_relaxed": {"by the learned potential": 28, "by DFT": 4}, "in_ωB97X-D3(BJ)": {"parts": [{"part": "Ir", "count": 1, "Hirshfeld_charge_e": 0.33, "Hirshfeld_spin": 0.61}, {"part": "MeCp", "count": 1, "distances_Å": {"Ir–C": [2.124, 2.14, 2.221, 2.222, 2.248]}, "Hirshfeld_charge_e": 0.54, "Hirshfeld_spin": 0.27}, {"part": "CO", "count": 1, "distances_Å": {"Ir–C": 1.923}, "Hirshfeld_charge_e": 0.13, "Hirshfeld_spin": 0.12}], "angles_degrees": {"C–Ir–MeCp": [133]}, "zero_point_energy_eV": 3.299, "atoms_Å": "Ir 0.000 0.000 0.000; C 0.931 -1.906 0.284; C -0.241 -2.024 -0.597; C -0.230 -2.533 -2.002; C -1.400 -1.713 0.199; C -0.943 -1.340 1.500; C 0.476 -1.528 1.578; H 1.960 -2.129 -0.001; H -0.313 -3.632 -1.979; H -1.077 -2.136 -2.577; H 0.709 -2.278 -2.513; H -2.432 -1.713 -0.152; H -1.578 -0.996 2.319; H 1.103 -1.336 2.450; C 0.821 0.745 -1.572; O 1.316 1.112 -2.522"}}, {"species": "Ir(MeCp)(CO)⁻", "spin": "doublet", "⟨S²⟩_in_ωB97M-V": 0.76, "spins_relaxed": ["doublet", "quartet"], "starts_relaxed": {"by the learned potential": 24, "by DFT": 4}, "in_ωB97X-D3(BJ)": {"parts": [{"part": "Ir", "count": 1, "Hirshfeld_charge_e": -0.15, "Hirshfeld_spin": 0.69}, {"part": "MeCp", "count": 1, "distances_Å": {"Ir–C": [2.239, 2.249, 2.316, 2.32, 2.331]}, "Hirshfeld_charge_e": -0.46, "Hirshfeld_spin": 0.15}, {"part": "CO", "count": 1, "distances_Å": {"Ir–C": 1.801}, "Hirshfeld_charge_e": -0.39, "Hirshfeld_spin": 0.15}], "angles_degrees": {"C–Ir–MeCp": [153]}, "zero_point_energy_eV": 3.226, "atoms_Å": "Ir 0.000 0.000 0.000; C -0.408 -2.195 -0.265; C -1.651 -1.512 0.007; C -2.848 -1.469 -0.900; C -1.587 -1.017 1.351; C -0.292 -1.339 1.867; C 0.423 -2.110 0.895; H -0.170 -2.724 -1.189; H -3.511 -2.341 -0.744; H -3.435 -0.554 -0.723; H -2.535 -1.463 -1.955; H -2.379 -0.481 1.875; H 0.080 -1.067 2.856; H 1.420 -2.534 1.013; C 0.238 1.154 -1.362; O 0.385 1.906 -2.265"}}], "notes_on_the_results": {"doubts": ["ωB97M-V lies 0.33 eV outside the other functionals' range for Ir(MeCp)(CO) → Ir(MeCp) + CO, so the main value is unsure. In smaller compounds of transition metals where it did so, CCSD(T) usually lay towards the others.", "The singlet of Ir(MeCp)(CO) lies too close to its triplet to be sure of its spin.", "The methods disagree on the spin of MeCp⁺: the singlet is lower in ωB97M-V, by up to 0.04 eV. The relaxed MeCp⁺ is taken as the triplet in every method."]}, "run_times": ["ωB97X-D3(BJ) relaxations of a neutral species, with its vibrations, and its single points in four functionals and with spin–orbit coupling, and its ions at that structure, its Hartree–Fock orbitals and its dipole in small fields, in PySCF, 2 runs (14 to 16 atoms): 1,751 to 3,152 s each on 8 vCPUs (AMD EPYC, Intel Xeon).", "search over the ions' shapes, conformers and spins, with the learned potential OrbMol-v2, 4 runs (3 to 16 atoms): 16 to 146 s each on 4 vCPUs (AMD EPYC).", "ωB97X-D3(BJ) relaxations of a cation, with its vibrations, and its single points in four functionals and with spin–orbit coupling, in PySCF, 2 runs (14 to 16 atoms): 809 to 2,086 s each on 8 vCPUs (AMD EPYC).", "ωB97X-D3(BJ) relaxations of an anion, with its vibrations, and its single points in four functionals and with spin–orbit coupling, in PySCF, 2 runs (14 to 16 atoms): 2,022 to 2,966 s each on 8 vCPUs (AMD EPYC, Intel Xeon).", "search over shapes, conformers and spins, with the learned potential OrbMol-v2 (3 atoms): 11 s on 4 vCPUs (Intel Xeon).", "ωB97X-D3(BJ) relaxations of a neutral species, with its vibrations, and its single points in four functionals and with spin–orbit coupling, and its ions at that structure, its Hartree–Fock orbitals and its dipole in small fields, in PySCF, 3 runs (2 to 13 atoms): 21 to 669 s each on 4 vCPUs (AMD EPYC).", "ωB97X-D3(BJ) relaxations of a cation, with its vibrations, and its single points in four functionals and with spin–orbit coupling, in PySCF, 3 runs (2 to 13 atoms): 26 to 481 s each on 4 vCPUs (AMD EPYC).", "ωB97X-D3(BJ) relaxations of an anion, with its vibrations, and its single points in four functionals and with spin–orbit coupling, in PySCF, 2 runs (3 to 13 atoms): 484 to 534 s each on 4 vCPUs (AMD EPYC).", "ωB97X-D3(BJ) relaxations of an anion, in PySCF (2 atoms): 14 s on 4 vCPUs (AMD EPYC)."]}